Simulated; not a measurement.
{"formula": "CaMg14Ti", "space_group": "P-6m2", "property": "magnetic moments under pressure", "method": {"name": "r²SCAN, from cells of slightly less and more volume with the shape and atoms relaxed, at 0 K", "program": "dft", "known_error": "In our tests of r²SCAN on three strongly magnetic metals, the net moment's fall with pressure was within 12% of the measured one in two of them, but three times too small in YFe₂, and in 29 crystals whose d ln m/d ln V was 1 or more, another meta-GGA found no magnetic order in half, and typically differed by a factor of two in the rest."}, "notes": ["The remaining notes are on the crystal's structure and ground state.", "r²SCAN can give a metal moments that are too large, or that the real one lacks, and can choose the wrong order."], "caution": "The crystal's structure or ground state is in some doubt; see the notes after the results.", "structure": {"cell": {"a": 6.481, "c": 10.258}, "sites": [["Ca", "1a", 0, 0, 0], ["Mg", "2h", "1/3", "2/3", 0.2441], ["Mg", "3j", 0.5047, 0.4953, 0], ["Mg", "3k", 0.4994, 0.5006, 0.5], ["Mg", "6n", 0.8341, 0.1659, 0.2618], ["Ti", "1b", 0, 0, 0.5]], "relaxed_in": "r²SCAN", "starting_structure": "a calculated one from the Alexandria database"}, "values": {"log_moment_slope_with_log_volume": 0.62, "hydrostatic_bulk_modulus_GPa": 38.6}, "ground_state": {"method": "r²SCAN", "program": "dft", "energy_above_hull_meV_per_atom": 82, "magnetic_order": "antiferromagnetic"}, "notes_on_the_results": {"notes": ["With 2% less and more volume (steps of 0.02 in ln V), and the shape and atoms relaxed, in the same magnetic order, the pressure changes by +0.80 and −0.74 GPa, which is a bulk modulus of 38.6 GPa. Each 1% of volume changes a by 0.34% and c by 0.32%.", "The integral of the spin density's size, which is 0.21 μB per atom, changes by −1.27% when squeezed and by +1.23% when stretched, so d ln m/d ln V is 0.62.", "The remaining notes are on the crystal's structure and ground state.", "Learned potentials relaxed some other structures of this formula and put them higher, and DFT didn't calculate them, so one may still be lower.", "A non-collinear magnetic order, of which none was calculated, is likely to be lower.", "In its magnetic order, a distortion strains the crystal by up to 0.6% and shifts atoms by up to 0.04 Å, which is averaged out in the structure that is given."]}, "run_times": {"this_property": ["r²SCAN relaxation in a fixed cell, 8 runs (32 atoms, 135 k-points, spin-polarised): from 1.8 min to 5.2 min (both of those: 3 steps) on 16 vCPUs, summing to 29 min."]}}